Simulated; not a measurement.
{"formula": "KH4F5", "space_group": "I4_1/a", "property": "relaxed structure and formation energy", "method": {"name": "r²SCAN", "program": "dft", "known_error": "On oxides and halides in our tests, it missed measured formation enthalpies by 0.07 eV per atom and volumes by 1% on average. Its competing phases and elements may have used one too. Put on one zero, their energies agreed within 0.13 meV per atom in nine of ten, but about one magnetic run in fifty ended in another state."}, "notes": ["The hull is built from a list of measured and predicted phases of these elements, in the same method. Most of those were relaxed by a learned potential and then loosely by DFT, which in a few left the potential's cell as it was.", "The formation energy leaves out zero-point energy, which matters with so much hydrogen.", "A label such as F1 counts that element's sites, in the structure's order.", "The formation energy is relative to bcc K, H₂ molecules and F₂ molecules.", "Our list of phases has no other structure of this formula, so none was compared.", "The gap of a halide in r²SCAN is typically 25 to 35% too narrow, by our tests."], "caution": "Some of these results are doubtful; see the notes after them.", "values": {"formation_energy_eV_per_atom": -2.003, "energy_above_hull_meV_per_atom": 0, "cohesive_energy_eV_per_atom": 3.46, "band_gap_eV": 8.49, "gap_is_direct": false, "least_direct_gap_eV": 8.5, "density_g_per_cm3": 1.86, "volume_Å3_per_atom": 12.35, "magnetic_order": "none", "dimensions_of_bonding": 3, "is_polar": false, "nearest_neighbours_Å": {"H–F": 0.97, "K–F": 2.72}, "neighbours": {"K": "8 F at 2.72 Å", "H": "1 F at 0.97 Å, facing 1 F at 1.47 Å (F–H···F 178°)", "F1": "4 H at 1.47 Å", "F2": "1 H at 0.97 Å and 2 K at 2.72 Å (K–F–K 110°)"}, "lowest_mixture_of_other_formulas": [{"formula": "KH3F4", "space_group": "R-3c", "share_of_atoms": 0.8, "formation_energy_eV_per_atom": -2.083, "structure_is_from": "the Materials Project"}, {"formula": "HF", "space_group": "Cmc2_1", "share_of_atoms": 0.2, "formation_energy_eV_per_atom": -1.647, "structure_is_from": "our own calculations"}], "energy_above_that_mixture_meV_per_atom": -7}, "measured": ["Measured at an unlisted temperature: a = 6.384 Å and c = 13.227 Å (Coyle et al., Journal of Solid State Chemistry 1, 386, 1970; COD 1532621). The relaxed volume is 8.3% smaller. In the measured cell, the relaxed fractional coordinates put every atom but H within 0.22 Å of its measured place, and every H within 0.30 Å. A measured place of H is often rough, above all where it was found with X-rays, which hardly see H and put it too near the atom that it is bonded to.", "The measured melting point is 345 K, from the HF–KF melting diagram (quoted by Nikolaev et al., Journal of Thermal Analysis, 1974).", "Measured: density 1.7 g/cm³ (scheelite type, single crystal, X-ray density, single-crystal X-ray diffraction)."], "structure": {"origin_choice": 2, "cell": {"a": 6.216, "c": 12.79}, "sites": [["K", "4a", 0, 0.25, 0.125], ["H", "16f", 0.1218, 0.096, 0.6885], ["F", "4b", 0, 0.25, 0.625], ["F", "16f", 0.2045, 0.4927, 0.2714]], "relaxed_in": "r²SCAN", "before_relaxation": {"source": "a calculated one from the Materials Project", "space_group": "I4_1/a", "origin_choice": 2, "cell": {"a": 6.849, "c": 11.179}, "sites": [["K", "4a", 0, 0.25, 0.125], ["H", "16f", 0.0894, 0.0522, 0.6265], ["F", "4b", 0, 0.25, 0.625], ["F", "16f", 0.1454, 0.4209, 0.368]]}}, "notes_on_the_results": {"notes": ["DFT reaches this structure both by itself and after a learned potential has taken the relaxation's first steps. No distortion of lower symmetry was looked for, except any that an order of spins or orbitals brings, so the crystal may be unstable against one.", "The crystal's relaxation moved far from the starting structure.", "No moments survive from a start with parallel spins.", "The band gap is indirect, from the zone-boundary point k = (0, 0, 1) to Γ. The least direct gap lies at Γ. Here k is in the reciprocal axes of the conventional cell."]}, "run_times": {"relaxation_and_ground_state": ["r²SCAN single point, 2 runs (20 atoms, spin-polarised): 9 s (36 k-points) and 12 s (32 k-points) on 4 vCPUs (AMD EPYC).", "r²SCAN relaxation, 3 runs (20 atoms): from 8 s (32 k-points, 2 steps) to 18 s (36 k-points, 9 steps) on 4 vCPUs (AMD EPYC), summing to 43 s.", "r²SCAN relaxation (20 atoms, 144 k-points, 2 steps): 9 s on 16 vCPUs (AMD EPYC).", "r²SCAN single point with band energies (20 atoms, 36 k-points, bands at 49 k-points): 5 s on 16 vCPUs (AMD EPYC).", "r²SCAN single point with band energies (20 atoms, 36 k-points, bands at 6 k-points): 7 s on 4 vCPUs (AMD EPYC).", "Together these used 8.5 vCPU-minutes."]}}